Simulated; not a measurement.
{"formula": "SrGeO3", "space_group": "C2/c", "property": "electronic permittivity and Born charges", "method": {"name": "HSE06 perturbation theory, with the ions held, on the structure from r²SCAN", "program": "dft", "known_error": "In our tests of HSE06 on 19 crystals without moments, the electronic permittivity was typically 2% from the measured one, and at worst 35% too low."}, "notes": ["The indices and the reflectance, at normal incidence, hold well below the gap and above the vibrations, and the polarisability is by Clausius and Mossotti's relation. A single permittivity is a mean over directions, and the single index and the reflectance follow from the mean electronic permittivity. The principal indices are listed lowest first, and the birefringence is their spread.", "Tensors have x along a and y in the plane of a and b, and a Born tensor is that of the atom at its site's listed position, with a row for each direction of the field. An element's sites are numbered in the structure's order.", "The structure's stability wasn't tested in HSE06.", "The remaining notes are on the crystal's structure and ground state.", "A crystal with this formula and space group has been made, but this one began from another, predicted structure, and needn't have the same arrangement of atoms.", "The gap in r²SCAN is typically 20 to 30% too narrow, by our tests."], "caution": "The crystal's structure or ground state is in some doubt; see the notes after the results.", "structure": {"cell": {"a": 10.736, "b": 10.325, "c": 5.53, "beta": 100.53}, "sites": [["Sr", "4e", 0, 0.1006, 0.25], ["Sr", "4e", 0, 0.6793, 0.25], ["Ge", "8f", 0.2153, 0.4084, 0.2611], ["O", "8f", 0.122, 0.1009, 0.6764], ["O", "8f", 0.1314, 0.2732, 0.1574], ["O", "8f", 0.1552, 0.4699, 0.5265]], "relaxed_in": "r²SCAN", "starting_structure": "a calculated one from the Alexandria database"}, "values": {"electronic_permittivity": 2.96, "refractive_index": 1.72, "principal_refractive_indices": [1.701, 1.714, 1.746], "birefringence": 0.045, "reflectance_below_the_gap": 0.07, "electronic_polarisability_Å3_per_formula_unit": 7.11, "electronic_permittivity_tensor": [[2.94, 0, 0.07], [0, 2.94, 0], [0.07, 0, 3.0]], "born_charges_e": [{"site": "Sr1", "mean": 2.57, "tensor": [[2.54, 0, 0.16], [0, 2.8, 0], [0.15, 0, 2.38]]}, {"site": "Sr2", "mean": 2.51, "tensor": [[2.52, 0, 0.21], [0, 2.38, 0], [0.18, 0, 2.63]]}, {"site": "Ge", "mean": 3.19, "tensor": [[3.04, 0.19, 0.02], [-0.23, 3.04, 0.17], [0.05, -0.06, 3.49]]}, {"site": "O1", "mean": -1.89, "tensor": [[-2.27, -0.03, -0.29], [0.1, -1.7, 0.05], [-0.26, 0.02, -1.68]]}, {"site": "O2", "mean": -1.87, "tensor": [[-1.74, -0.52, -0.22], [-0.51, -2.11, -0.15], [-0.24, -0.03, -1.75]]}, {"site": "O3", "mean": -1.98, "tensor": [[-1.55, 0.09, 0.31], [0.05, -1.83, -0.68], [0.29, -0.77, -2.56]]}]}, "ground_state": {"method": "r²SCAN", "program": "dft", "energy_above_hull_meV_per_atom": 49, "magnetic_order": "none"}, "notes_on_the_results": {"notes": ["The remaining notes are on the crystal's structure and ground state.", "The crystal lies 49 meV per atom above another structure of this formula, a measured one (COD 1530475) in space group P-1."]}, "run_times": {"this_property": ["HSE06 single point (20 atoms, 12 k-points): 11 s on 16 vCPUs (AMD EPYC).", "HSE06 DFPT permittivity and Born charges with their ground state (20 atoms, 12 k-points, further k-points of its own for the field's response): 1.9 min on 16 vCPUs (Intel Xeon).", "Together these used 33 vCPU-minutes."]}}